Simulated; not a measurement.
{"formula": "NiPtAu", "space_group": "I4mm", "property": "Bader charges", "method": {"name": "r²SCAN, with Bader's analysis of the density", "program": "our DFT code", "known_error": "In our tests on over 100 crystals, our DFT code's and VASP's mean charges of an element differed by 0.01 e in the median, and by about 0.3 e at most, in perchlorates, where our DFT code's match a calculation with all the electrons."}, "notes": ["A Bader charge is not an oxidation state: in a salt it's usually smaller, and in an alloy it also counts how the atoms share the space.", "Our own script averages the atoms' charges, and gives any maximum of the density on a bond between two like atoms of a non-metal or metalloid to those atoms.", "Electrons between the atoms, as in an electride, count as an atom's unless the density has a maximum there.", "The values leave out spin–orbit coupling.", "The remaining notes are on the crystal's structure and ground state.", "r²SCAN can give a metal moments that are too large, or that the real one lacks, and can choose the wrong order."], "caution": "The crystal's structure or ground state is in some doubt; see the notes after the results.", "values": {"mean_charges_e": {"Ni": 0.46, "Pt": -0.28, "Au": -0.18}, "mean_basin_volumes_Å3": {"Ni": 10.1, "Pt": 16.7, "Au": 16.9}}, "structure": {"cell": {"a": 2.794, "c": 11.19}, "sites": [["Ni", "2a", 0, 0, 0], ["Pt", "2a", 0, 0, 0.3535], ["Au", "2a", 0, 0, 0.6626]], "relaxed_in": "r²SCAN", "starting_structure": "a calculated one from the Alexandria database"}, "ground_state": {"method": "r²SCAN", "program": "our DFT code", "energy_above_hull_meV_per_atom": 87, "magnetic_order": "antiferromagnetic", "kind_of_order_is_decided_in_this_method": false}, "notes_on_the_results": {"notes": ["The remaining notes are on the crystal's structure and ground state.", "The magnetic order is undecided, since the lowest states are too close to rank with confidence."]}, "run_times": {"this_property": ["Our DFT code, r²SCAN single point with Bader charges (6 atoms, 2,304 k-points, spin-polarised): 41 s on 16 vCPUs (Intel Xeon)."]}}